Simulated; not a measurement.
{"formula": "Li7IrO6", "space_group": "R3", "property": "electric field gradients and quadrupole couplings", "method": {"name": "r²SCAN", "program": "dft", "known_error": "These runs use the DFT code's usual PAW data, as the ground state did."}, "notes": ["The gradients are for atoms at rest. Vzz is the tensor's principal value of largest size. A coupling is the size of eQVzz/h, for the isotope's tabulated quadrupole moment Q (Stone, IAEA, INDC(NDS)-0833, 2021). A site's number counts its element's sites in the structure's order.", "Spin–orbit coupling is left out, which can move the gradients at and beside Ir. In our tests it moved some heavy elements' by next to nothing, and Bi's in Bi₂Se₃ by over half.", "The gradient at Ir depends on how its open d shell is filled, which spin–orbit coupling, left out here, can change. In our tests on four salts of Fe with nearly degenerate d orbitals, the splittings were mostly 1.6 to 3 times too large.", "The remaining notes are on the crystal's structure and ground state.", "The magnetic orders were compared without spin–orbit coupling, which is strong on Ir, and can change which is lowest.", "r²SCAN can choose the wrong magnetic order, or give one to a crystal that really has none."], "caution": "The crystal's structure or ground state is in some doubt; see the notes after the results.", "structure": {"cell": {"a": 5.52, "c": 14.197}, "sites": [["Li", "3a", 0, 0, 0], ["Li", "9b", 0.0102, 0.6229, 0.4564], ["Li", "9b", 0.0116, 0.2848, 0.5682], ["Ir", "3a", 0, 0, 0.3461], ["O", "9b", 0.0461, 0.3743, 0.0944], ["O", "9b", 0.0528, 0.7007, 0.9317]], "relaxed_in": "r²SCAN", "starting_structure": "a calculated one from the Open Quantum Materials Database"}, "values": {"sites": {"Li1": {"Vzz_1e21_V_per_m2": 0.134, "asymmetry": 0.35, "isotope": "7Li", "quadrupole_coupling_size_MHz": 0.13, "highest_NQR_line_MHz": 0.066}, "Li2": {"Vzz_1e21_V_per_m2": 0.174, "asymmetry": 0.75, "isotope": "7Li", "quadrupole_coupling_size_MHz": 0.169, "highest_NQR_line_MHz": 0.092}, "Li3": {"Vzz_1e21_V_per_m2": -0.149, "asymmetry": 0.71, "isotope": "7Li", "quadrupole_coupling_size_MHz": 0.144, "highest_NQR_line_MHz": 0.078}, "Ir": {"Vzz_1e21_V_per_m2": 25.6, "asymmetry": 0.2, "Vzz_axis": "at 16° to its shortest bond (to O)", "isotope": "191Ir", "quadrupole_coupling_size_MHz": 505, "highest_NQR_line_MHz": 254}, "O1": {"Vzz_1e21_V_per_m2": 9.86, "asymmetry": 0.45, "isotope": "17O", "quadrupole_coupling_size_MHz": 6.1, "highest_NQR_line_MHz": 1.77}, "O2": {"Vzz_1e21_V_per_m2": 9.52, "asymmetry": 0.28, "isotope": "17O", "quadrupole_coupling_size_MHz": 5.9, "highest_NQR_line_MHz": 1.74}}}, "ground_state": {"method": "r²SCAN", "program": "dft", "energy_above_hull_meV_per_atom": 34, "magnetic_order": "antiferromagnetic"}, "notes_on_the_results": {"notes": ["By Löwdin's projections in the DFT code, Ir's d orbitals hold 6.81 electrons, and dxy + dx²−y² − (dxz + dyz)/2 − dz² is +0.50, with z along the axis of Vzz. These counts move charge from anions to cations, so they compare only between sites with like neighbours, and to about 0.03 electron. A positive imbalance makes Vzz more positive, but uneven p orbitals, which aren't counted, often outweigh it.", "The gradient at Ir is less sure than the known error says.", "The gradients are those of the magnetic state, whose order, uneven filling of the orbitals or slight distortion can give a site a gradient or an asymmetry that the structure's symmetry forbids. Where it makes a site's atoms differ, the largest is given. Vzz runs from −0.12 to +0.17 at Li2, from −0.15 to −0.10 at Li3, from +6.98 to +9.86 at O1 and from +7.06 to +9.52 at O2. An NQR line leaves out the hyperfine field of that order, which would split it.", "The remaining notes are on the crystal's structure and ground state.", "In its magnetic order, a distortion strains the crystal by up to 1.8% and shifts atoms by up to 0.07 Å, which is averaged out in the structure that is given.", "Without a U, the gap in r²SCAN of a compound with moments on an open d shell can be several times too narrow.", "By the formula's charges, its Ir has four 5d electrons, and in an octahedron spin–orbit coupling usually leaves such an ion with no moment (J = 0). So the real crystal may well have no moments on Ir, and no order of them. In our tests K₂OsBr₆ and Ba₂YIrO₆ kept their moments even with the coupling, though both are really non-magnetic (Warzanowski et al., doi:10.1103/PhysRevB.108.125120, 2023; and Hammerath et al., arXiv:1707.06027, 2017)."]}, "run_times": {"this_property": ["r²SCAN single point with electric field gradients (28 atoms, 150 k-points, spin-polarised): 68 s on 16 vCPUs (Intel Xeon).", "r²SCAN single point (28 atoms, 150 k-points, spin-polarised): 2.0 min on 16 vCPUs (Intel Xeon).", "Together these used 50 vCPU-minutes."]}}